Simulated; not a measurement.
{"formula": "Li2CeN2", "space_group": "P-3m1", "property": "electronic permittivity and Born charges", "method": {"name": "HSE06 perturbation theory, with the ions held, on the structure from r²SCAN", "program": "dft", "known_error": "In our tests of HSE06 on 19 crystals without moments, the electronic permittivity was typically 2% from the measured one, and at worst 35% too low."}, "notes": ["The indices and the reflectance, at normal incidence, hold well below the gap and above the vibrations, and the polarisability is by Clausius and Mossotti's relation. A single permittivity is a mean over directions, and the single index and the reflectance follow from the mean electronic permittivity. The principal indices are listed lowest first, and the birefringence is their spread.", "Tensors have x along a and y in the plane of a and b, and a Born tensor is that of the atom at its site's listed position, with a row for each direction of the field.", "The structure's stability wasn't tested in HSE06.", "The remaining notes are on the crystal's structure and ground state.", "The gap in r²SCAN is typically 20 to 30% too narrow, by our tests."], "caution": "Some of these results are doubtful; see the notes after them.", "structure": {"cell": {"a": 3.575, "c": 5.44}, "sites": [["Li", "2d", "1/3", "2/3", 0.396], ["Ce", "1a", 0, 0, 0], ["N", "2d", "1/3", "2/3", 0.7726]], "relaxed_in": "r²SCAN", "starting_structure": "a calculated one from the Materials Project"}, "values": {"electronic_permittivity": 6.78, "refractive_index": 2.6, "principal_refractive_indices": [2.279, 2.752, 2.752], "birefringence": 0.473, "reflectance_below_the_gap": 0.198, "electronic_polarisability_Å3_per_formula_unit": 9.46, "electronic_permittivity_tensor": [[7.57, 0, 0], [0, 7.57, 0], [0, 0, 5.19]], "born_charges_e": [{"site": "Li", "mean": 0.96, "tensor": [[0.79, 0, 0], [0, 0.79, 0], [0, 0, 1.29]]}, {"site": "Ce", "mean": 4.85, "tensor": [[5.96, 0, 0], [0, 5.96, 0], [0, 0, 2.64]]}, {"site": "N", "mean": -3.38, "tensor": [[-3.77, 0, 0], [0, -3.77, 0], [0, 0, -2.61]]}]}, "ground_state": {"method": "r²SCAN", "program": "dft", "energy_above_hull_meV_per_atom": 0, "magnetic_order": "none"}, "notes_on_the_results": {"notes": ["Where the gap without exact exchange is narrow or closed, as it is here, HSE06's electronic permittivity can be far off."]}, "run_times": {"this_property": ["HSE06 single point (5 atoms, 100 k-points): 8 s on 16 vCPUs (AMD EPYC).", "HSE06 DFPT permittivity and Born charges with their ground state (5 atoms, 100 k-points, 144-point k-mesh for the field's response in a reduced basis, 864-point k-mesh for the sum of the electric susceptibility, 48-point k-mesh for the exact exchange in that response): 3.7 min on 16 vCPUs (AMD EPYC).", "Together these used 61 vCPU-minutes."]}}